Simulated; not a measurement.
{"formula": "Mg14CoVO16", "space_group": "Pmmm", "property": "relaxed structure and formation energy", "method": {"name": "r²SCAN+U (U = 2.3 eV on Co and 1 eV on V)", "program": "dft", "known_error": "On oxides and halides with a U in our tests, it missed measured formation enthalpies by 0.03 eV per atom and volumes by 1% on average. Its competing phases and elements may have used any of our builds. Put on one zero, their energies agreed within 0.13 meV per atom in nine of ten, but about one magnetic run in fifty ended in another state."}, "notes": ["A learned potential took the relaxation's first steps, and DFT finished it. No distortion of lower symmetry was looked for, except any that an order of spins or orbitals brings, so the crystal may be unstable against one.", "The hull is built from a list of measured and predicted phases of these elements, in the same method. Most of those were relaxed by a learned potential and then loosely by DFT, which in a few left the potential's cell as it was.", "The energies of the metals with a U, and of O₂, F₂ and Cl₂, each have a shift that is fitted to measured formation enthalpies.", "A label such as Mg1 counts that element's sites, in the structure's order.", "The formation energy is relative to hcp Mg, Co's fitted energy, V's fitted energy and O₂'s fitted energy.", "In our tests on oxides, the gap in r²SCAN with a U missed measured ones by 0.5 eV on average, and was about as often too wide as too narrow.", "r²SCAN+U can choose the wrong magnetic order, or give one to a crystal that really has none."], "caution": "Some of these results are doubtful; see the notes after them.", "structure": {"cell": {"a": 4.22, "b": 8.439, "c": 8.43}, "sites": [["Mg", "1a", 0, 0, 0], ["Mg", "1c", 0, 0, 0.5], ["Mg", "2o", 0.5, 0.2503, 0], ["Mg", "2p", 0.5, 0.2492, 0.5], ["Mg", "2s", 0.5, 0, 0.2498], ["Mg", "2t", 0.5, 0.5, 0.2487], ["Mg", "4u", 0, 0.2495, 0.2491], ["Co", "1e", 0, 0.5, 0], ["V", "1g", 0, 0.5, 0.5], ["O", "1b", 0.5, 0, 0], ["O", "1d", 0.5, 0, 0.5], ["O", "1f", 0.5, 0.5, 0], ["O", "1h", 0.5, 0.5, 0.5], ["O", "2m", 0, 0.2456, 0], ["O", "2n", 0, 0.2454, 0.5], ["O", "2q", 0, 0, 0.2499], ["O", "2r", 0, 0.5, 0.2478], ["O", "4v", 0.5, 0.2508, 0.25]], "relaxed_in": "r²SCAN+U (U = 2.3 eV on Co and 1 eV on V)", "before_relaxation": {"source": "a calculated one from the Materials Project", "space_group": "Pmmm", "cell": {"a": 4.273, "b": 8.52, "c": 8.569}, "sites": [["Mg", "1a", 0, 0, 0], ["Mg", "1c", 0, 0, 0.5], ["Mg", "2o", 0.5, 0.2496, 0], ["Mg", "2p", 0.5, 0.2494, 0.5], ["Mg", "2s", 0.5, 0, 0.2503], ["Mg", "2t", 0.5, 0.5, 0.2489], ["Mg", "4u", 0, 0.2508, 0.2496], ["Co", "1e", 0, 0.5, 0], ["V", "1g", 0, 0.5, 0.5], ["O", "1b", 0.5, 0, 0], ["O", "1d", 0.5, 0, 0.5], ["O", "1f", 0.5, 0.5, 0], ["O", "1h", 0.5, 0.5, 0.5], ["O", "2m", 0, 0.2491, 0], ["O", "2n", 0, 0.2441, 0.5], ["O", "2q", 0, 0, 0.2487], ["O", "2r", 0, 0.5, 0.2492], ["O", "4v", 0.5, 0.2505, 0.2495]]}}, "values": {"formation_energy_eV_per_atom": -2.872, "energy_above_hull_meV_per_atom": 36, "band_gap_eV": 1.3, "density_g_per_cm3": 3.91, "volume_Å3_per_atom": 9.38, "magnetic_order": "antiferromagnetic", "kind_of_order_is_decided_in_this_method": true, "net_moment_μB_per_formula_unit": 0.0, "dimensions_of_bonding": 3, "is_polar": false, "nearest_neighbours_Å": {"Mg–O": 2.07, "Co–O": 2.09, "V–O": 2.11}, "neighbours": {"Mg1, Mg2, Mg3, Mg4, Mg5, Mg6 and Mg7": "6 O at 2.07 to 2.12 Å [MgO₆ octahedron]", "Co": "6 O (2 at 2.09, 2 at 2.11 and 2 at 2.15 Å) [CoO₆ octahedron]", "V": "6 O (2 at 2.11, 2 at 2.13 and 2 at 2.15 Å) [VO₆ octahedron]", "O1, O2, O7 and O9": "6 Mg at 2.10 to 2.12 Å", "O3": "4 Mg (2 at 2.10 and 2 at 2.11 Å) and 2 Co at 2.11 Å", "O4": "2 V at 2.11 Å and 4 Mg at 2.12 Å", "O5": "5 Mg (1 at 2.07, 2 at 2.10 and 2 at 2.11 Å) and 1 Co at 2.15 Å", "O6": "5 Mg (1 at 2.07, 2 at 2.11 and 2 at 2.12 Å) and 1 V at 2.15 Å", "O8": "1 Co at 2.09 Å, 4 Mg at 2.11 Å and 1 V at 2.13 Å"}, "shortest_distances_of_other_pairs_Å": {"Mg–Mg": 2.97, "Mg–Co": 2.97, "Mg–V": 2.99}, "lowest_mixture_of_other_formulas": [{"formula": "MgO", "space_group": "Fm-3m", "share_of_atoms": 0.875, "formation_energy_eV_per_atom": -3.047, "structure_is_from": "the Materials Project"}, {"formula": "CoV2O4", "space_group": "C2/m", "share_of_atoms": 0.109, "formation_energy_eV_per_atom": -2.209, "structure_is_from": "the Materials Project"}, {"formula": "Co", "share_of_atoms": 0.016}], "energy_above_that_mixture_meV_per_atom": 36}, "notes_on_the_results": {"notes": ["Through its 6 O, each Mg shares edges with 8 to 12 Mg, 0 to 2 Co and 0 to 2 V, and corners with 4 to 6 Mg (Mg–O–Mg 178 to 180°), 0 to 2 Co and 0 to 2 V. Through its 6 O, Co shares edges with 12 Mg, and corners with 2 Mg, 2 Co (Co–O–Co 180°) and 2 V. Through its 6 O, V shares edges with 12 Mg, and corners with 2 Mg, 2 Co and 2 V (V–O–V 180°).", "Another structure of this formula, one from the Materials Project in space group P4/mmm, lies 1 meV per atom below the crystal, which counts as a tie, and has nearly the same volume.", "The lowest calculated mixture of competing phases rests on the fitted energy of Co, with which that metal's compounds are usually off by 0.1 eV for each of its atoms, and seldom by over 0.3. Alloys and other metal-rich compounds of Co are left out in r²SCAN+U, and one of them might lower the mixture.", "Occupations of the d shells' natural orbitals, out of 1 for each spin, with U = 2.3 eV on Co and 1 eV on V: Co, majority 1.00 × 4, 0.99 and minority 0.99 × 2, 0.14, 0.12, 0.07; V, majority 0.99 × 2, 0.97, 0.16, 0.15 and minority 0.14 × 2, 0.06 × 2, 0.05.", "The electrons with a U may settle in several states, and this is the lowest that a search found in this cell. The orbitals with a U have less symmetry than the starting structure, and the atoms were free to follow.", "Whether the band gap is direct is left open, since the calculated cell, of 64 atoms, is nearly 32 copies of a smaller one, whose bands it folds together."]}, "run_times": {"relaxation_and_ground_state": ["The learned potential PET-OMat, first guess at the structure, which DFT may not use (32 atoms): 7 s on 4 vCPUs (Intel Xeon).", "r²SCAN+U single point (32 atoms, 32 k-points, spin-polarised): 81 s on 4 vCPUs (AMD EPYC).", "r²SCAN+U search for the lowest filling of the orbitals (32 atoms, 8 k-points, spin-polarised, light settings): 9.7 min on 4 vCPUs (AMD EPYC).", "r²SCAN+U search for the lowest filling of the orbitals (64 atoms, 4 k-points, spin-polarised, light settings): 41 s on 16 vCPUs (AMD EPYC).", "r²SCAN+U single point (32 atoms, 32 k-points, spin-polarised): 44 s on 4 vCPUs (AMD EPYC).", "r²SCAN+U single point, 19 runs: from 13 s (32 atoms, 63 k-points, light settings) to 75 s (128 atoms, 16 k-points, spin-polarised, light settings) on 16 vCPUs (AMD EPYC), summing to 11 min.", "r²SCAN+U relaxation, 5 runs (spin-polarised): from 45 s (32 atoms, 63 k-points, 4 steps) to 2.9 min (64 atoms, 90 k-points, 2 steps) on 16 vCPUs (AMD EPYC), summing to 7.2 min.", "r²SCAN+U single point with band energies, 2 runs (64 atoms, 90 k-points, spin-polarised): 2.2 min (bands at 44 k-points) and 2.5 min (bands at 80 k-points) on 16 vCPUs (AMD EPYC).", "Together these used 7.2 vCPU-hours."]}}